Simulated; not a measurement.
{"formula": "Ti4FeRh5", "space_group": "P4/mmm", "property": "electric field gradients and quadrupole couplings", "method": {"name": "r²SCAN", "program": "dft", "known_error": "In our tests on 74 crystals, none a known magnet or with a U, 83 quadrupole couplings lay typically 10% from the measured ones, but small ones can be far off, and in four salts with nearly degenerate d orbitals Fe's Mössbauer splittings were mostly 1.6 to 3 times too large."}, "notes": ["The gradients are for atoms at rest. Vzz is the tensor's principal value of largest size. A coupling is the size of eQVzz/h, for the isotope's tabulated quadrupole moment Q (Stone, IAEA, INDC(NDS)-0833, 2021). A site's number counts its element's sites in the structure's order.", "The gradients are those of the magnetic state, whose order, uneven filling of the orbitals or slight distortion can give a site a gradient or an asymmetry that the structure's symmetry forbids. Where it makes a site's atoms differ, the largest is given. An NQR line leaves out the hyperfine field of that order, which would split it.", "The remaining notes are on the crystal's structure and ground state.", "r²SCAN puts the magnetic metals Cr, Fe and Co too low in energy beside many of their compounds, so one that has been made can seem unstable, most of all where that element is among its competing phases.", "r²SCAN can give a metal moments that are too large, or that the real one lacks, and can choose the wrong order."], "caution": "Some of these results are doubtful; see the notes after them.", "values": {"sites": {"Ti1": {"Vzz_1e21_V_per_m2": 0.65, "asymmetry": 0.0, "Vzz_axis": "along c (towards a neighbouring Fe)", "isotope": "49Ti", "quadrupole_coupling_size_MHz": 3.88, "highest_NQR_line_MHz": 0.831}, "Ti2": {"Vzz_1e21_V_per_m2": 0.79, "asymmetry": 0.0, "Vzz_axis": "along c (towards a neighbouring Ti)", "isotope": "49Ti", "quadrupole_coupling_size_MHz": 4.7, "highest_NQR_line_MHz": 1.01}, "Fe": {"Vzz_1e21_V_per_m2": -6.04, "asymmetry": 0.0}, "Rh1": {"Vzz_1e21_V_per_m2": -4.34, "asymmetry": 0.0}, "Rh2": {"Vzz_1e21_V_per_m2": -7.92, "asymmetry": 0.0}, "Rh3": {"Vzz_1e21_V_per_m2": -4.82, "asymmetry": 0.0}}}, "structure": {"cell": {"a": 3.155, "c": 14.52}, "sites": [["Ti", "2g", 0, 0, 0.1876], ["Ti", "2g", 0, 0, 0.3972], ["Fe", "1a", 0, 0, 0], ["Rh", "1d", 0.5, 0.5, 0.5], ["Rh", "2h", 0.5, 0.5, 0.0971], ["Rh", "2h", 0.5, 0.5, 0.2966]], "relaxed_in": "r²SCAN", "starting_structure": "a calculated one from the Alexandria database"}, "ground_state": {"method": "r²SCAN", "program": "dft", "energy_above_hull_meV_per_atom": 69, "magnetic_order": "ferromagnetic", "kind_of_order_is_decided_in_this_method": false}, "notes_on_the_results": {"notes": ["At Fe, Rh1, Rh2 and Rh3, a coarser mesh of k-points may change the gradient by up to a quarter, or by 0.04 × 10²¹ V/m² where it is small.", "The remaining notes are on the crystal's structure and ground state.", "The magnetic order is undecided, since the lowest states are too close to rank with confidence."]}, "run_times": {"this_property": ["r²SCAN single point with electric field gradients, 2 runs (10 atoms, spin-polarised): 31 s (1,176 k-points) and 78 s (2,592 k-points) on 16 vCPUs."]}}